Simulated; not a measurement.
{"formula": "YScIn", "space_group": "I4mm", "property": "Bader charges", "method": {"name": "r²SCAN, with Bader's analysis of the density", "program": "our DFT code", "known_error": "In our tests on over 100 crystals, our DFT code's and VASP's mean charges of an element differed by 0.01 e in the median, and by about 0.3 e at most, in perchlorates, where our DFT code's match a calculation with all the electrons."}, "notes": ["A Bader charge is not an oxidation state: in a salt it's usually smaller, and in an alloy it also counts how the atoms share the space.", "Our own script averages the atoms' charges, and gives any maximum of the density on a bond between two like atoms of a non-metal or metalloid to those atoms.", "Electrons between the atoms, as in an electride, count as an atom's unless the density has a maximum there.", "The remaining notes are on the crystal's structure and ground state.", "r²SCAN can give a metal moments that are too large, or that the real one lacks, and can choose the wrong order."], "caution": "Some of these results are doubtful; see the notes after them.", "values": {"mean_charges_e": {"Y": null, "Sc": null, "In": -1.69}, "mean_basin_volumes_Å3": {"Y": 22.1, "Sc": 18.3, "In": 36.0}, "electrons_outside_the_atoms_per_formula_unit": null}, "structure": {"cell": {"a": 3.645, "c": 11.801}, "sites": [["Y", "2a", 0, 0, 0], ["Sc", "2a", 0, 0, 0.3104], ["In", "2a", 0, 0, 0.6718]], "relaxed_in": "r²SCAN", "starting_structure": "a calculated one from the Alexandria database"}, "ground_state": {"method": "r²SCAN", "program": "our DFT code", "energy_above_hull_meV_per_atom": 99, "magnetic_order": "antiferromagnetic"}, "notes_on_the_results": {"notes": ["The density has maxima away from the nuclei, whose 0.21 electrons per formula unit belong to no atom.", "Some are so faint that a small change of the density could remove them. Y has +1.02 e with them and about +0.91 without and Sc has +0.88 e with them and about +0.78 without, so these charges are not settled.", "The basins leave out 3% of the cell, where the density is under 0.001 electrons per bohr³ or belongs to no atom.", "The remaining notes are on the crystal's structure and ground state.", "The crystal's relaxation moved far from the starting structure.", "Another structure of this formula, one from Alexandria in space group P6_3/mmc, lies 81 meV per atom below the crystal."]}, "run_times": {"this_property": ["Our DFT code, r²SCAN single point with Bader charges (6 atoms, 1,350 k-points, spin-polarised): 62 s on 16 vCPUs (Intel Xeon)."]}}